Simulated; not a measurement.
{"formula": "Ba2Fe2P2N", "space_group": "C2/m", "property": "band gap and magnetic moments under pressure", "method": {"name": "r²SCAN, from cells of slightly less and more volume with the shape and atoms relaxed, at 0 K", "program": "dft", "known_error": "In our tests of r²SCAN on nine mostly stiff crystals without moments, the gap's dE/d ln V was on average 1.0 eV from the measured one and its dE/dP 7 meV per GPa, though a soft crystal's error per GPa can be many times that, and those tests say nothing of a magnet's slopes."}, "notes": ["The remaining notes are on the crystal's structure and ground state.", "r²SCAN's large moments can open a gap in a chalcogenide or pnictide of Fe, Co or Ni that is really a metal, as FeSe is, though a real gap may also be over twice as wide.", "r²SCAN can choose the wrong magnetic order, or give one to a crystal that really has none."], "caution": "The crystal's structure or ground state is in some doubt; see the notes after the results.", "values": {"gap_slope_with_pressure_meV_per_GPa": -47.2, "gap_slope_with_log_volume_eV": 2.76, "least_direct_gap_slope_with_log_volume_eV": 1.9, "log_moment_slope_with_log_volume": 0.54, "hydrostatic_bulk_modulus_GPa": 58.4}, "structure": {"cell": {"a": 11.454, "b": 3.992, "c": 7.459, "beta": 122.07}, "sites": [["Ba", "4i", 0.447, 0, 0.6922], ["Fe", "4i", 0.1799, 0, 0.0649], ["P", "4i", 0.2002, 0, 0.7648], ["N", "2a", 0, 0, 0]], "relaxed_in": "r²SCAN", "starting_structure": "a calculated one from the Alexandria database"}, "ground_state": {"method": "r²SCAN", "program": "dft", "energy_above_hull_meV_per_atom": 0, "band_gap_eV": 0.46, "magnetic_order": "antiferromagnetic"}, "notes_on_the_results": {"notes": ["With 2% less and more volume (steps of 0.02 in ln V), and the shape and atoms relaxed, in the same magnetic order, the pressure changes by +1.23 and −1.11 GPa, which is a bulk modulus of 58.4 GPa. Each 1% of volume changes a by 0.24%, b by 0.31% and c by 0.38%, and the angles too.", "The r²SCAN gap changes by −56 meV when squeezed and by +54 meV when stretched, so dE/d ln V is 2.76 eV and dE/dP is −47.2 meV per GPa.", "The least direct gap changes by −38 meV when squeezed and by +38 meV when stretched, so its dE/d ln V is 1.90 eV and its dE/dP is −32.5 meV per GPa.", "The integral of the spin density's size, which is 0.97 μB per atom, changes by −1.13% when squeezed and by +1.03% when stretched, so d ln m/d ln V is 0.54.", "The remaining notes are on the crystal's structure and ground state.", "In its magnetic order, a distortion shifts atoms by up to 0.03 Å, which is averaged out in the structure that is given."]}, "run_times": {"this_property": ["r²SCAN relaxation in a fixed cell, 7 runs (28 atoms, 72 k-points, spin-polarised): from 37 s (1 step) to 2.6 min (5 steps) on 16 vCPUs, summing to 9.8 min.", "r²SCAN single point with band energies, 3 runs (28 atoms, 72 k-points, bands at 49 k-points, spin-polarised): 58 to 83 s each on 16 vCPUs (Intel Xeon), summing to 3.7 min.", "Together these used 3.6 vCPU-hours."]}}